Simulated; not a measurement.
{"formula": "Tl2Ge2S5", "space_group": "C2/c", "property": "relaxed structure and formation energy", "method": {"name": "r²SCAN+rVV10", "program": "our DFT code"}, "notes": ["A learned potential took the relaxation's first steps, and DFT finished it. No distortion of lower symmetry was looked for, except any that an order of spins or orbitals brings, so the crystal may be unstable against one.", "The values with spin–orbit coupling rest on a further run, with no atom moved. All the others leave it out. In our tests on six compounds, our DFT code and VASP differed by 0.01 eV per atom on average in the coupling's effect on the formation energy.", "The hull is built from a list of measured and predicted phases of these elements, in the same method. Most of those were relaxed by a learned potential and then loosely by DFT, which in a few left the potential's cell as it was.", "Without spin–orbit coupling, which lowers free atoms of Tl, Pb, Bi and Po, the cohesive energy is too high.", "A label such as Tl1 counts that element's sites, in the structure's order.", "The formation energy is relative to hcp Tl, diamond Ge and orthorhombic S₈.", "The gap in r²SCAN+rVV10 is typically 20 to 30% too narrow, by our tests."], "caution": "Some of these results are doubtful; see the notes after them.", "values": {"formation_energy_eV_per_atom": -0.485, "energy_above_hull_meV_per_atom": 0, "cohesive_energy_eV_per_atom": 3.62, "band_gap_eV": 2.26, "gap_is_direct": false, "least_direct_gap_eV": 2.4, "density_g_per_cm3": 5.06, "volume_Å3_per_atom": 26.02, "magnetic_order": "none", "formation_energy_with_spin_orbit_eV_per_atom": -0.451, "band_gap_with_spin_orbit_eV": 2.19, "least_direct_gap_with_spin_orbit_eV": 2.34, "dimensions_of_bonding": 3, "is_polar": false, "nearest_neighbours_Å": {"Ge–S": 2.14, "Tl–S": 3.02}, "neighbours": {"Tl1 and Tl2": "7 S at 3.02 to 3.60 Å [2 more S at 3.75 to 3.85 Å]", "Ge1 and Ge2": "4 S at 2.14 to 2.26 Å [GeS₄ tetrahedron, angles 104 to 113°]", "S1, S2 and S5": "2 Ge at 2.23 to 2.26 Å (105 to 107° apart) and 2 Tl at 3.28 to 3.53 Å", "S3": "2 Ge at 2.23 and 2.24 Å (108° apart) and 3 Tl (1 at 3.27, 1 at 3.57 and 1 at 3.60 Å)", "S4": "1 Ge at 2.14 Å and 3 Tl (1 at 3.02, 1 at 3.06 and 1 at 3.25 Å)", "S6": "1 Ge at 2.15 Å and 4 Tl at 3.04 to 3.44 Å"}, "shortest_distances_of_other_pairs_Å": {"Ge–Ge": 3.57, "Tl–Ge": 3.74}, "lowest_mixture_of_other_formulas": [{"formula": "Tl2GeS3", "space_group": "P-1", "share_of_atoms": 0.667, "formation_energy_eV_per_atom": -0.497, "structure_is_from": "the Materials Project"}, {"formula": "GeS2", "space_group": "I-42d", "share_of_atoms": 0.333, "formation_energy_eV_per_atom": -0.399, "structure_is_from": "the Materials Project"}], "energy_above_that_mixture_meV_per_atom": -21}, "measured": ["Measured at an unlisted temperature: a = 14.967 Å, b = 14.980 Å, c = 8.812 Å and β = 106.98° (Eulenberger, Acta Crystallographica B 32, 3059, 1976; COD 2107067). The relaxed volume is 0.8% smaller. In the measured cell, the relaxed fractional coordinates put every atom within 0.06 Å of its measured place.", "Measured on Tl2Ge2S5 (phase not stated): band gap 2.6 eV.", "Measured on Tl2Ge2S5 (monoclinic): density 4.96 g/cm³ (directly measured density).", "Measured on Tl2Ge2S5 (monoclinic): density 5.03 g/cm³ (X-ray density).", "Measured: volume 26.24 Å³/atom (diffraction)."], "structure": {"cell": {"a": 14.975, "b": 14.955, "c": 8.754, "beta": 107.13}, "sites": [["Tl", "8f", 0.1375, 0.0637, 0.1087], ["Tl", "8f", 0.1705, 0.3697, 0.394], ["Ge", "8f", 0.0678, 0.2027, 0.6125], ["Ge", "8f", 0.1076, 0.3736, 0.9104], ["S", "4e", 0, 0.5368, 0.25], ["S", "4e", 0, 0.8894, 0.25], ["S", "8f", 0.0438, 0.2849, 0.0554], ["S", "8f", 0.1205, 0.1221, 0.4572], ["S", "8f", 0.18, 0.2873, 0.7714], ["S", "8f", 0.2139, 0.4535, 0.0718]], "relaxed_in": "r²SCAN+rVV10", "before_relaxation": {"source": "a measured one from the Crystallography Open Database", "space_group": "C2/c", "cell": {"a": 14.967, "b": 14.98, "c": 8.812, "beta": 106.98}, "sites": [["Tl", "8f", 0.137, 0.0642, 0.1143], ["Tl", "8f", 0.1701, 0.3701, 0.3898], ["Ge", "8f", 0.0672, 0.2035, 0.6131], ["Ge", "8f", 0.1072, 0.3729, 0.9088], ["S", "4e", 0, 0.5391, 0.25], ["S", "4e", 0, 0.8881, 0.25], ["S", "8f", 0.0427, 0.2851, 0.0527], ["S", "8f", 0.1203, 0.1225, 0.46], ["S", "8f", 0.1788, 0.2865, 0.7708], ["S", "8f", 0.213, 0.4532, 0.0674]]}}, "notes_on_the_results": {"notes": ["Through its 7 S, Tl1 shares faces with 2 Tl, edges with 2 Tl and 2 Ge, and corners with 4 Tl and 6 Ge. Through its 7 S, Tl2 shares faces with 3 Tl, edges with 3 Ge, and corners with 5 Tl and 5 Ge. Through its 4 S, Ge1 shares edges with 2 Tl, and corners with 6 Tl and 3 Ge (Ge–S–Ge 105 to 108°). Through its 4 S, Ge2 shares edges with 3 Tl, and corners with 5 Tl and 3 Ge (Ge–S–Ge 105 to 108°).", "Learned potentials relaxed some other structures of this formula and put them higher, and DFT didn't calculate them, so one may still be lower.", "The relaxed crystal is itself among the listed phases, one from the Materials Project, and the Materials Project or the COD lists a sample in its space group.", "No moments survive from a start with parallel spins.", "The band gap is indirect, from a point near k = (0.13, 0, 0.28) to the zone-boundary point k = (0.5, 0.5, −0.5). The least direct gap lies at Γ. Here k is in the reciprocal axes of the conventional cell."], "on_the_method": {"known_error": "On compounds with a large volume per atom in our tests, it missed measured formation enthalpies by 0.06 eV per atom and volumes by 1.7% on average. Its competing phases and elements may have used any of our builds. Put on one zero, their energies agreed within 0.13 meV per atom in nine of ten, but about one magnetic run in fifty ended in another state."}}, "run_times": {"relaxation_and_ground_state": ["The learned potential PET-MAD, first guess at the structure, which DFT may not use (36 atoms): 10 s on 4 vCPUs (Intel Xeon).", "Our DFT code, r²SCAN+rVV10 single point, 2 runs (36 atoms): 9 s (9 k-points) and 19 s (12 k-points, spin-polarised) on 16 vCPUs (AMD EPYC).", "Our DFT code, r²SCAN+rVV10 relaxation, 2 runs (36 atoms): 20 s (45 k-points, 2 steps) and 36 s (12 k-points, 8 steps) on 16 vCPUs (AMD EPYC).", "Our DFT code, r²SCAN+rVV10 single point with band energies, 2 runs (36 atoms, 12 k-points): 33 s (bands at 50 k-points) and 56 s (bands at 73 k-points) on 16 vCPUs (AMD EPYC).", "Our DFT code, r²SCAN+rVV10+SOC single point with band energies (36 atoms, 9 k-points, bands at 11 k-points): 36 s on 16 vCPUs (AMD EPYC).", "Together these used 56 vCPU-minutes."]}}